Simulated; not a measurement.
{"formula": "Cs2PdSe8", "space_group": "I4_1/acd", "property": "relaxed structure and ground state", "method": {"name": "LDA", "program": "dft", "in_general": "The crystal is relaxed with density functional theory in a plane-wave PAW code, using LDA, the local density approximation, with spin. DFT starts from a learned potential's guess (PET-MAD or PET-OMat) where that lies near the starting structure, and from the starting structure too where the guess goes far. A few collinear magnetic orders are tried wherever a moment survives, and the relaxation keeps the starting symmetry unless such an order lowers it. All this is at 0 K, for perfectly ordered crystals, without zero-point energy, spin–orbit coupling, a Hubbard U or long-range dispersion forces.", "caveats": ["Its PAW files were made for PBE, and in tests two programs' LDA formation energies typically differed by 0.01 eV per atom, and by 0.02 in oxides."]}, "structure": {"origin_choice": 2, "cell": {"a": 14.578, "c": 12.454}, "sites": [["Cs", "16f", 0.1127, 0.3627, 0.125], ["Pd", "8a", 0, 0.25, 0.375], ["Se", "32g", 0.0362, 0.0893, 0.8872], ["Se", "32g", 0.0949, 0.0014, 0.3459]], "relaxed_in": "LDA", "starting_structure": "a calculated one from the Materials Project", "before_relaxation": {"space_group": "I4_1/acd", "origin_choice": 2, "cell": {"a": 15.221, "c": 13.165}, "sites": [["Cs", "16f", 0.1156, 0.3656, 0.125], ["Pd", "8a", 0, 0.25, 0.375], ["Se", "32g", 0.0289, 0.0917, 0.8841], ["Se", "32g", 0.0928, 0.0047, 0.3404]]}}, "values": {"volume_Å3_per_atom": 30.08, "density_g_per_cm3": 5.04, "formation_energy_eV_per_atom": -0.486, "band_gap_eV": 1.03, "least_direct_gap_eV": 1.03, "magnetic_order": "none"}, "notes_on_the_results": {"notes": ["Relaxed Cs₂PdSe₈: space group I4_1/acd, 44 atoms in the primitive cell, 30.08 Å³ per atom, 5.04 g/cm³", "Neighbours: Cs has 10 Se at 3.49 to 4.01 Å and 2 Pd at 3.88 Å [2 more Se at 4.54 Å]. Pd has 4 Se at 2.41 Å [PdSe₄ square]. Se1 has 1 Se at 2.36 Å, 1 Pd at 2.41 Å (Se–Se–Pd 110°) and 3 Cs (1 at 3.49, 1 at 3.52 and 1 at 3.74 Å). Se2 has 2 Se at 2.36 and 2.39 Å (103° apart) and 2 Cs at 3.66 and 4.01 Å.", "Formation energy: −0.486 eV per atom, from bcc Cs (space group Im-3m), fcc Pd (space group Fm-3m) and trigonal Se (space group P3_121).", "Magnetism: no moments survive from a start with parallel spins.", "Band gap (LDA): 1.03 eV, direct, at a point near k = (1, 0, 0.13). Here k is in the reciprocal axes of the conventional cell."]}, "run_times": {"this_calculation": ["The learned potential PET-MAD, first guess at the structure, which DFT may not use (44 atoms): 11 s on 4 vCPUs (Intel Xeon).", "LDA single point, 2 runs (44 atoms): 29 s (3×3×3 k-mesh) and 58 s (2×2×2 k-mesh, spin-polarised) on 4 vCPUs (AMD EPYC).", "LDA relaxation (44 atoms, 2×2×2 k-mesh, 7 steps): 19 s on 16 vCPUs (AMD EPYC).", "LDA single point with band energies, 3 runs (44 atoms, 2×2×2 k-mesh): from 18 s (bands at 11 k-points) to 45 s (bands at 30 k-points) on 16 vCPUs (Intel Xeon), summing to 85 s.", "Together these used 34 vCPU-minutes."]}}